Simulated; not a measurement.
{"formula": "Ti2Pt2In", "space_group": "P4_2/mnm", "property": "electric field gradients and quadrupole couplings", "method": {"name": "r²SCAN", "program": "dft", "known_error": "These runs use's own PAW data, which differ from the ground state's."}, "notes": ["The gradients are for atoms at rest. Vzz is the tensor's principal value of largest size. A coupling is the size of eQVzz/h, for the isotope's tabulated quadrupole moment Q (Stone, IAEA, INDC(NDS)-0833, 2021). A site's number counts its element's sites in the structure's order.", "Spin–orbit coupling is left out, which can move the gradients at and beside Pt and In. In our tests it moved some heavy elements' by next to nothing, and Bi's in Bi₂Se₃ by over half.", "We haven't compared a gradient at Pt with measurement, so the known error doesn't cover it."], "caution": "Some of these results are doubtful; see the notes after them.", "structure": {"cell": {"a": 7.279, "c": 6.455}, "sites": [["Ti", "4f", 0.147, 0.147, 0], ["Ti", "4g", 0.3168, 0.6832, 0], ["Pt", "8j", 0.3674, 0.3674, 0.2187], ["In", "4d", 0, 0.5, 0.25]], "relaxed_in": "r²SCAN", "starting_structure": "a guess, made by putting other elements into another crystal's structure, and relaxing or resizing it with learned potentials"}, "values": {"sites": {"Ti1": {"Vzz_1e21_V_per_m2": 4.09, "asymmetry": 0.42, "isotope": "49Ti", "quadrupole_coupling_size_MHz": 24.4, "highest_NQR_line_MHz": 5.14}, "Ti2": {"Vzz_1e21_V_per_m2": 4.77, "asymmetry": 0.65, "isotope": "49Ti", "quadrupole_coupling_size_MHz": 28.5, "highest_NQR_line_MHz": 5.83}, "Pt": {"Vzz_1e21_V_per_m2": -11.6, "asymmetry": 0.14, "Vzz_axis": "at right angles to c (towards a neighbouring Pt)"}, "In": {"Vzz_1e21_V_per_m2": 9.62, "asymmetry": 0.0, "isotope": "115In", "quadrupole_coupling_size_MHz": 180, "highest_NQR_line_MHz": 29.9}}}, "ground_state": {"method": "r²SCAN", "program": "dft", "energy_above_hull_meV_per_atom": 0, "magnetic_order": "none"}, "notes_on_the_results": {"notes": ["Among the atoms of Pt, Vzz lies along 4 different directions.", "By Löwdin's projections in the DFT code, Pt's d orbitals hold 8.94 electrons, and dxy + dx²−y² − (dxz + dyz)/2 − dz² is +0.03, with z along the axis of Vzz. These counts move charge from anions to cations, so they compare only between sites with like neighbours, and to about 0.03 electron. A positive imbalance makes Vzz more positive, but uneven p orbitals, which aren't counted, often outweigh it.", "The gradient at Pt is what is left of large parts that cancel.", "At Ti1, Ti2 and In, a coarser mesh of k-points may change the gradient by up to a quarter, or by 0.04 × 10²¹ V/m² where it is small."]}, "run_times": {"this_property": ["r²SCAN single point with electric field gradients (20 atoms, 588 k-points): 2.4 min on 4 vCPUs (Intel Xeon).", "r²SCAN single point with electric field gradients on a coarser k-mesh as a check (20 atoms, 250 k-points): 98 s on 4 vCPUs (Intel Xeon).", "r²SCAN single point (20 atoms, 250 k-points): 17 s on 16 vCPUs (AMD EPYC).", "Together these used 21 vCPU-minutes."]}}